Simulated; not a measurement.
{"formula": "AgAu7Ga2", "space_group": "I4/mmm", "property": "orbital make-up of the electronic states", "method": {"name": "r²SCAN, with Löwdin's projections of the states", "program": "our DFT code", "known_error": "In our tests on 61 crystals, our DFT code and VASP agreed within 0.05 eV on a centre and 1 point on a share nine times in ten, but another choice of orbitals often changes a share by 10 to 60% of itself, and typically moves a centre by 0.1 eV, or by 0.3 for an early metal's d and 0.7 for a metal's p."}, "notes": ["Our DFT code projects the states on free atoms' orbitals, made orthogonal by Löwdin's method, and our own script averages over energy, so counts and shares are approximate.", "A shell's centre is the mean energy of the middle 80% of its filled states, over all its element's atoms, and its marks are the means around their 10% and 90% points. Its count includes its share of the bonds, so a formally empty shell has one too.", "Energies are from the Fermi level, and states are counted down to −12 eV, or −17 for Ga 4s and Ga 4p. A shell may have gaps between its marks, so its centre is a mean and needn't be a level. Weight in a distant band can pull a mark far out, and the centre too.", "Densities of states are of both spins, and are converged to about 5%, except beside narrow peaks and in dips. Those at the Fermi level are averaged over about 0.1 eV, so beside a steep edge they take in its tail.", "The rest of the states lies in shells that aren't named, such as most elements' outer s, or in no orbital, as between the atoms. Most metals' empty p shells aren't projected on, so their neighbours' counts and shares take in part of that weight.", "These states are calculated without spin–orbit coupling, which would split Au 5d."], "values": {"filled_shells": {"Ag 4d": {"electrons_per_atom": 9.9, "centre_eV": -4.47, "lower_mark_eV": -6.2, "upper_mark_eV": -2.9}, "Au 5d": {"electrons_per_atom": 9.7, "centre_eV": -4.61, "lower_mark_eV": -6.3, "upper_mark_eV": -2.9}, "Ga 4s": {"electrons_per_atom": 1.3, "centre_eV": -7.33, "lower_mark_eV": -9.7, "upper_mark_eV": -1.5}, "Ga 4p": {"electrons_per_atom": 2.5, "centre_eV": -4.15, "lower_mark_eV": -7.2, "upper_mark_eV": -0.6}}, "states_at_the_fermi_level_per_eV_per_atom": 0.31, "mean_states_per_eV_per_atom_in_ranges_from_the_fermi_level": {"−1.5 to 0 eV": 0.31, "−0.3 to 0 eV": 0.3, "0 to 0.3 eV": 0.3, "0 to 1.5 eV": 0.29}, "shares_at_the_fermi_level_percent": {"Ga 4p": 30, "Au 5d": 23, "Ga 4s": 7, "Ag 4d": 1, "the rest": 38}, "states_at_the_fermi_level_per_eV_per_atom_of_its_element": {"Ag 4d": 0.041, "Au 5d": 0.1, "Ga 4s": 0.11, "Ga 4p": 0.47}}, "structure": {"cell": {"a": 4.205, "c": 20.626}, "sites": [["Ag", "2a", 0, 0, 0], ["Au", "2b", 0, 0, 0.5], ["Au", "4d", 0, 0.5, 0.25], ["Au", "8g", 0, 0.5, 0.0981], ["Ga", "4e", 0, 0, 0.3264]], "relaxed_in": "r²SCAN", "starting_structure": "a calculated one from the Alexandria database"}, "ground_state": {"method": "r²SCAN", "program": "our DFT code", "energy_above_hull_meV_per_atom": 27, "magnetic_order": "none"}, "notes_on_the_results": {"notes": ["Within 1.5 eV of the Fermi level the density of states, per eV and atom and averaged over about 0.1 eV, is highest (0.35) at −0.70 eV. Within 1.5 eV of the Fermi level it is lowest (0.26) at the lower end of that range."]}, "run_times": {"this_property": ["Our DFT code, r²SCAN single point with density of states (10 atoms, 9×9×9 k-mesh, 16×16×16 k-mesh for the density of states): 24 s on 16 vCPUs (AMD EPYC)."]}}